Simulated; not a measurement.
{"formula": "Zr2RuPdSb2", "space_group": "I-42d", "property": "electric field gradients and quadrupole couplings", "method": {"name": "r²SCAN", "program": "dft", "known_error": "In our tests on 74 crystals, 83 quadrupole couplings of various elements lay typically 10% from the measured ones, and within 25% four times in five, though small ones can be far off."}, "notes": ["The gradients are for atoms at rest. Vzz is the tensor's principal value of largest size. A coupling is the size of eQVzz/h, for the isotope's tabulated quadrupole moment Q (Stone, IAEA, INDC(NDS)-0833, 2021).", "Spin–orbit coupling is left out, which can move the gradients at and beside Sb. In our tests it moved some heavy elements' by next to nothing, and Bi's in Bi₂Se₃ by over half."], "caution": "Some of these results are doubtful; see the notes after them.", "values": {"sites": {"Zr": {"Vzz_1e21_V_per_m2": -3.23, "asymmetry": 0.9, "isotope": "91Zr", "quadrupole_coupling_size_MHz": 13.7, "highest_NQR_line_MHz": 3.69}, "Ru": {"Vzz_1e21_V_per_m2": 0.59, "asymmetry": 0.0, "isotope": "101Ru", "quadrupole_coupling_size_MHz": 6.6, "highest_NQR_line_MHz": 1.98}, "Pd": {"Vzz_1e21_V_per_m2": null}, "Sb": {"Vzz_1e21_V_per_m2": -5.46, "asymmetry": 0.8, "Vzz_axis": "at 35° to its shortest bond (to Ru)", "isotope": "121Sb", "quadrupole_coupling_size_MHz": 71.6, "highest_NQR_line_MHz": 19.6}}}, "structure": {"cell": {"a": 6.336, "c": 12.638}, "sites": [["Zr", "8d", 0.2443, 0.25, 0.125], ["Ru", "4a", 0, 0, 0], ["Pd", "4b", 0, 0, 0.5], ["Sb", "8d", 0.7559, 0.25, 0.125]], "relaxed_in": "r²SCAN", "starting_structure": "a calculated one from the Open Quantum Materials Database"}, "ground_state": {"method": "r²SCAN", "program": "dft", "energy_above_hull_meV_per_atom": 0, "magnetic_order": "none"}, "notes_on_the_results": {"notes": ["In 10²¹ V/m², Vzz comes out as −0.4 (asymmetry 0.00) at Pd. That isn't given as a value, since it's what is left of large parts that cancel, on which our codes have disagreed.", "By Löwdin's projections, Sb's p orbital along the axis of Vzz holds 1.24 electrons, and the two across it 1.23 each on average. These counts move charge from anions to cations, so they compare only between sites with like neighbours, and to about 0.03 electron. In our tests an imbalance of under 0.2 electron followed the gradient poorly.", "Where the asymmetry is near 1, Vzz's sign and axis say little.", "The remaining notes are on the crystal's structure and ground state.", "Without spin–orbit coupling, a narrow gap in r²SCAN of a compound of Sb, Te, Hg or Tl can be too wide as well as too narrow."]}, "run_times": {"this_property": ["r²SCAN single point with electric field gradients (12 atoms, 147 k-points): 17 s on 4 vCPUs (AMD EPYC).", "r²SCAN single point (12 atoms, 147 k-points): 28 s on 4 vCPUs (AMD EPYC).", "Together these used 3.0 vCPU-minutes."]}}